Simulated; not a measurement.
{"formula": "Pd2Ag4Au3", "space_group": "C2/m", "property": "Mössbauer parameters", "of": {"nucleus": "197Au"}, "method": {"name": "r²SCAN", "program": "dft", "known_error": "Those of linear gold(I) were 11 to 38% too small, and those of square-planar gold(III) up to 1.9 mm/s off, most of all where the measured one is near zero."}, "notes": ["Spin–orbit coupling is left out, which can move the gradients at and beside Au. In our tests it moved some heavy elements' by next to nothing, and Bi's in Bi₂Se₃ by over half."], "caution": "Some of these results are doubtful; see the notes after them.", "values": {"sites": {"Au1": {"isomer_shift_mm_per_s": null, "quadrupole_splitting_mm_per_s": 0.78, "Vzz_1e21_V_per_m2": 7.19, "asymmetry": 0.37, "Vzz_axis": "at 34° to its shortest bond (to Ag)"}, "Au2": {"isomer_shift_mm_per_s": null, "quadrupole_splitting_mm_per_s": -0.27, "Vzz_1e21_V_per_m2": -2.49, "asymmetry": 0.22, "Vzz_axis": "at 14° to its shortest bond (to Pd)"}}}, "structure": {"cell": {"a": 12.274, "b": 4.11, "c": 6.324, "beta": 109.03}, "sites": [["Pd", "4i", 0.3329, 0, 0.0002], ["Ag", "4i", 0.2226, 0, 0.3294], ["Ag", "4i", 0.4449, 0, 0.6692], ["Au", "2a", 0, 0, 0], ["Au", "4i", 0.1135, 0, 0.672]], "relaxed_in": "r²SCAN", "starting_structure": "a calculated one from the Alexandria database"}, "ground_state": {"method": "r²SCAN", "program": "dft", "energy_above_hull_meV_per_atom": 4, "magnetic_order": "none"}, "notes_on_the_results": {"notes": ["The parameters are for atoms at rest. Velocities are for the γ ray of 77.3 keV. The splitting has the sign of eQVzz, for the ground level's tabulated quadrupole moment Q of +547 mb (Stone, IAEA, INDC(NDS)-0833, 2021). A site's number counts its element's sites in the structure's order.", "At Au1 the isomer shift comes out as +0.77 mm/s.", "At Au2 the isomer shift comes out as +1.00 mm/s.", "At Au2, a coarser mesh of k-points changes the quadrupole splitting by 0.02 mm/s.", "By Löwdin's projections in the DFT code, Au1's d orbitals hold 9.78 electrons, and dxy + dx²−y² − (dxz + dyz)/2 − dz² is 0.00, with z along the axis of Vzz; Au2's d orbitals hold 9.78 electrons, and dxy + dx²−y² − (dxz + dyz)/2 − dz² is +0.01, with z along the axis of Vzz. These counts move charge from anions to cations, so they compare only between sites with like neighbours, and to about 0.03 electron. A positive imbalance makes Vzz more positive, but uneven p orbitals, which aren't counted, often outweigh it.", "The isomer shift is against a source in Pt, from the density at the nucleus by a straight line that is fitted to the measured shifts of 12 sites. It misses those by nearly a fifth of their range, so the shift isn't given as a value."]}, "run_times": {"this_property": ["r²SCAN single point with electric field gradients (9 atoms, 2,640 k-points): 62 s on 16 vCPUs (Intel Xeon).", "r²SCAN single point with electric field gradients on a coarser k-mesh as a check (9 atoms, 1,280 k-points): 3.4 min on 4 vCPUs (Intel Xeon).", "r²SCAN single point (9 atoms, 640 k-points): 27 s on 16 vCPUs (Intel Xeon).", "Together these used 37 vCPU-minutes."]}}